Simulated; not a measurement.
{"material": "amorphous Nb₂O₅ on monolayer WSe₂", "family": "amorphous insulators on monolayer channels", "design": {"channel": "WSe2", "host": "Nb", "guest": null, "share": 0.5, "nitrogen": 0}, "what": "one periodic stack of amorphous Nb₂O₅ and monolayer WSe₂, with two interfaces", "formula": "Nb34W12H8O89Se24", "method": "A stack is periodic, with one perfect trigonal prismatic sheet of 12 formula units between the two faces of a film of the insulator. The film was melted and quenched alone by the learned potential PET-MAD, with every mass set to 25 u, and four hydrogens on each face, which extra anions balance (two H₂O in an oxide). Restraints kept it within 21 Å, the anions apart, and each hydrogen on an anion near its face. That potential, with D3's dispersion, laid the sheet on the film and set the stack's height. Then r²SCAN+rVV10 relaxed its atoms for up to about eight steps at Γ, and r²SCAN at one other k-point lined up the sheet and the film's middle by the potentials at their atoms. The insulator's edges are medians over 6 cells of the glass alone, which PET-MAD quenched and r²SCAN relaxed. They are from PBE0 with 1/ε∞ of exact exchange, in one snapshot of PET-MAD's zero-point and 300 K vibrations. The sheet is cut from the 2H crystal, as r²SCAN+rVV10 relaxes that. Its edges are the free sheet's in HSE06, each moved as spin–orbit coupling moves r²SCAN's. The code is our DFT code, but for the crystal, the spin–orbit shifts and the glass's ε∞, which are VASP's.", "check_against_measurements": {"summary": "This method failed its check, against 20 barriers for holes by photoemission on MoS₂ and WS₂ of one or more layers. A change of insulator was 1.31 eV off (root mean square), where 0.5 was allowed and predicting no change gives 1.28. The values were 1.0 eV off, and the worst, one each of TiO₂ and ZnO, 2.5 eV. Three changes of channel on silica were 0.95 eV off, against 0.57. Six conduction edges by internal photoemission were from 0.4 eV too low to 1.4 eV too high. These figures are from before hydrogen was tethered to the anions in the melt. The channel's gap, which the barrier for electrons subtracts, is unchecked, as are the density, the permittivity and the bonds.", "properties": {}}, "caveats": ["The barriers rest on the dipoles of the film's faces, which the potential and the assumed amount of hydrogen set, and the standard errors leave that out. The potential feels no long-range field, and nothing keeps a film unpolarised. So a stack's barriers are for the film's middle, between faces whose own can differ by 2 eV. An insulator that is grown on a sheet may meet it quite differently, and its screening of the sheet's gap isn't included.", "A stack has a gap if r²SCAN gives it over 0.3 eV at its one k-point. The others are averaged in, and the mean is unsound if they are the majority.", "By our own rule, a cell is partly crystallised if its cations' strongest Bragg peak is over half a perfect crystal's. Glassy ones have 0.15 to 0.4 of it, and some lie between.", "The hybrid's gaps of these glasses can miss those of real films by about 2 eV either way. Silica's is 9.9 eV against a measured 8.9 (Afanas'ev and Stesmans, 2000).", "The quick quench leaves defects in some films, such as molecules of water, or silicon with under four anions."], "this_stack": {"electron_barrier_ev": -0.145, "hole_barrier_ev": 3.65, "r2scan_gap_at_one_k_point_ev": 1.018}, "mean_of_all_stacks": {"electron_barrier_ev": -0.594, "hole_barrier_ev": 4.099, "percent_with_a_gap": 100.0}, "partly_crystallised": false, "strongest_bragg_peak_of_the_cations": 0.233, "closest_pair_across_without_hydrogen": {"atoms": "Se–O", "angstrom": 2.92}, "hydrogens_on_no_anion": 0, "oxygens_with_two_or_more_hydrogens": 1, "quench_ps": 14.4, "structure_from_learned_potential": {"lattice_angstrom": [[11.424, 0.0, 0.0], [-5.712, 9.894, 0.0], [0.0, 0.0, 25.565]], "sites_fractional": [["W", 0.1662, 0.6589, 0.0596], ["Se", 0.8328, 0.3248, 0.9952], ["Se", 0.8332, 0.3244, 0.1251], ["W", 0.3326, 0.9913, 0.0601], ["Se", 0.9993, 0.6579, 0.9947], ["Se", 0.0003, 0.6585, 0.1252], ["W", 0.1657, 0.1574, 0.0596], ["Se", 0.8324, 0.8231, 0.995], ["Se", 0.8338, 0.8253, 0.1254], ["W", 0.3336, 0.4921, 0.0602], ["Se", 0.9993, 0.1581, 0.9945], ["Se", 0.9989, 0.1569, 0.1239], ["W", 0.4992, 0.8248, 0.0609], ["Se", 0.1672, 0.4919, 0.9948], ["Se", 0.1664, 0.4925, 0.1243], ["W", 0.4998, 0.3249, 0.0604], ["Se", 0.1662, 0.9908, 0.9947], ["Se", 0.1661, 0.9915, 0.125], ["W", 0.6668, 0.6579, 0.061], ["Se", 0.3338, 0.3253, 0.9953], ["Se", 0.3319, 0.3243, 0.125], ["W", 0.833, 0.9904, 0.0597], ["Se", 0.5019, 0.6604, 0.9966], ["Se", 0.4988, 0.6573, 0.1257], ["W", 0.6662, 0.1583, 0.0602], ["Se", 0.3341, 0.8254, 0.9949], ["Se", 0.3316, 0.8246, 0.1251], ["W", 0.8333, 0.4917, 0.0604], ["Se", 0.4998, 0.1583, 0.9953], ["Se", 0.4992, 0.1578, 0.1251], ["W", 0.9998, 0.8244, 0.06], ["Se", 0.6664, 0.4918, 0.9956], ["Se", 0.6663, 0.4907, 0.1257], ["W", 0.9997, 0.3249, 0.0597], ["Se", 0.6655, 0.9904, 0.9957], ["Se", 0.6669, 0.9919, 0.1247], ["O", 0.344, 0.1326, 0.7777], ["O", 0.9654, 0.0994, 0.4586], ["O", 0.0745, 0.3404, 0.727], ["O", 0.3561, 0.838, 0.6488], ["Nb", 0.406, 0.9996, 0.7828], ["O", 0.3776, 0.9377, 0.8456], ["O", 0.5039, 0.466, 0.5751], ["O", 0.7342, 0.6056, 0.5252], ["Nb", 0.3648, 0.1036, 0.3891], ["Nb", 0.6432, 0.9008, 0.7603], ["Nb", 0.1352, 0.2963, 0.5607], ["O", 0.8993, 0.9278, 0.3783], ["Nb", 0.413, 0.5389, 0.8188], ["Nb", 0.0435, 0.1145, 0.3894], ["O", 0.7765, 0.0892, 0.2462], ["O", 0.4344, 0.9353, 0.4845], ["O", 0.6317, 0.803, 0.239], ["O", 0.4183, 0.0869, 0.5741], ["O", 0.3379, 0.0946, 0.4609], ["O", 0.7705, 0.0435, 0.7077], ["O", 0.3749, 0.959, 0.3634], ["O", 0.4894, 0.9074, 0.7437], ["O", 0.2875, 0.2944, 0.8606], ["O", 0.8326, 0.4479, 0.4928], ["O", 0.7282, 0.4269, 0.351], ["Nb", 0.5643, 0.4452, 0.3515], ["O", 0.2218, 0.8532, 0.7441], ["O", 0.8976, 0.3619, 0.2999], ["O", 0.4402, 0.6446, 0.6574], ["O", 0.135, 0.636, 0.6383], ["O", 0.4634, 0.5406, 0.4736], ["Nb", 0.7522, 0.2098, 0.8286], ["O", 0.4305, 0.179, 0.6681], ["O", 0.1216, 0.6515, 0.3108], ["O", 0.4074, 0.5562, 0.893], ["O", 0.0377, 0.572, 0.7771], ["Nb", 0.1828, 0.8113, 0.668], ["O", 0.6276, 0.4282, 0.4353], ["Nb", 0.8285, 0.7528, 0.4018], ["O", 0.92, 0.6972, 0.4496], ["Nb", 0.9301, 0.5592, 0.3214], ["Nb", 0.2917, 0.4569, 0.4307], ["O", 0.9168, 0.7046, 0.3455], ["O", 0.787, 0.9898, 0.5423], ["Nb", 0.9, 0.2195, 0.6912], ["Nb", 0.5813, 0.929, 0.2684], ["Nb", 0.864, 0.7837, 0.7063], ["O", 0.8612, 0.5529, 0.2526], ["Nb", 0.7829, 0.8226, 0.5372], ["O", 0.5543, 0.4968, 0.2826], ["O", 0.2124, 0.4607, 0.596], ["O", 0.9484, 0.3028, 0.8453], ["O", 0.4384, 0.792, 0.4104], ["O", 0.7221, 0.6277, 0.6642], ["Nb", 0.0933, 0.0688, 0.633], ["O", 0.9858, 0.8781, 0.7616], ["O", 0.7117, 0.7916, 0.7331], ["Nb", 0.6848, 0.4671, 0.7973], ["O", 0.1855, 0.0825, 0.3768], ["O", 0.9227, 0.9183, 0.6548], ["O", 0.5687, 0.1586, 0.4212], ["Nb", 0.047, 0.4164, 0.7875], ["O", 0.7336, 0.0198, 0.8127], ["O", 0.3713, 0.4069, 0.7619], ["O", 0.014, 0.1914, 0.6439], ["O", 0.1979, 0.7493, 0.4153], ["O", 0.1973, 0.163, 0.6955], ["O", 0.2664, 0.5541, 0.3697], ["Nb", 0.8376, 0.1314, 0.491], ["O", 0.7538, 0.7961, 0.466], ["O", 0.8406, 0.2904, 0.6374], ["O", 0.9425, 0.8115, 0.5514], ["O", 0.4072, 0.4259, 0.3851], ["O", 0.5882, 0.1435, 0.7908], ["O", 0.9828, 0.1542, 0.3268], ["O", 0.5061, 0.9874, 0.2254], ["O", 0.461, 0.2497, 0.3439], ["O", 0.1688, 0.9454, 0.6316], ["O", 0.9165, 0.5379, 0.5793], ["O", 0.4188, 0.785, 0.3013], ["Nb", 0.2814, 0.7162, 0.3534], ["O", 0.5704, 0.5074, 0.8335], ["O", 0.6546, 0.3454, 0.5982], ["O", 0.2211, 0.3381, 0.4986], ["Nb", 0.7828, 0.3768, 0.4231], ["O", 0.642, 0.0155, 0.3391], ["Nb", 0.3062, 0.6624, 0.6164], ["O", 0.5103, 0.7146, 0.7978], ["Nb", 0.9249, 0.2305, 0.2757], ["O", 0.6837, 0.1851, 0.5247], ["O", 0.0607, 0.7754, 0.8503], ["O", 0.6863, 0.9934, 0.4501], ["Nb", 0.28, 0.7465, 0.4789], ["O", 0.1296, 0.7292, 0.517], ["O", 0.8469, 0.2837, 0.7556], ["O", 0.9456, 0.4949, 0.3929], ["Nb", 0.8041, 0.3499, 0.5731], ["O", 0.0519, 0.092, 0.5639], ["O", 0.4597, 0.4045, 0.6652], ["Nb", 0.9389, 0.6557, 0.5212], ["O", 0.1412, 0.3014, 0.4039], ["Nb", 0.3721, 0.2633, 0.7254], ["O", 0.8359, 0.248, 0.4337], ["O", 0.639, 0.7326, 0.5824], ["O", 0.2246, 0.4945, 0.8134], ["O", 0.242, 0.5702, 0.4697], ["O", 0.993, 0.7213, 0.69], ["O", 0.0712, 0.3142, 0.2275], ["Nb", 0.4492, 0.2701, 0.6058], ["O", 0.662, 0.6396, 0.3729], ["Nb", 0.4862, 0.1126, 0.5089], ["O", 0.2707, 0.2403, 0.5965], ["O", 0.5819, 0.3621, 0.7452], ["O", 0.8304, 0.6293, 0.7717], ["O", 0.3565, 0.7266, 0.5509], ["Nb", 0.5686, 0.4746, 0.4985], ["O", 0.751, 0.3794, 0.8402], ["Nb", 0.5579, 0.583, 0.6351], ["Nb", 0.5583, 0.9798, 0.4041], ["O", 0.954, 0.2803, 0.5401], ["O", 0.4918, 0.29, 0.5197], ["Nb", 0.0385, 0.7456, 0.7845], ["O", 0.6649, 0.1302, 0.8931], ["H", 0.7052, 0.8297, 0.2147], ["H", 0.143, 0.4066, 0.2293], ["H", 0.807, 0.4716, 0.233], ["H", 0.5801, 0.5867, 0.2702], ["H", 0.2937, 0.2281, 0.8388], ["H", 0.3978, 0.4793, 0.9122], ["H", 0.1923, 0.2635, 0.8635], ["H", 0.5738, 0.0535, 0.8919]]}, "structure_after_r2scan": {"lattice_angstrom": [[11.424, 0.0, 0.0], [-5.712, 9.894, 0.0], [0.0, 0.0, 25.565]], "sites_fractional": [["W", 0.1854, 0.6479, 0.0586], ["Se", 0.852, 0.3136, 0.9938], ["Se", 0.8527, 0.3136, 0.1247], ["W", 0.3522, 0.9803, 0.0593], ["Se", 0.0184, 0.6471, 0.9934], ["Se", 0.02, 0.6476, 0.1245], ["W", 0.186, 0.1469, 0.0587], ["Se", 0.8522, 0.8125, 0.9937], ["Se", 0.8534, 0.8148, 0.1249], ["W", 0.3531, 0.4806, 0.0592], ["Se", 0.0188, 0.1467, 0.9932], ["Se", 0.0184, 0.1449, 0.1234], ["W", 0.5184, 0.8139, 0.0595], ["Se", 0.1853, 0.48, 0.9939], ["Se", 0.1857, 0.4813, 0.1237], ["W", 0.5191, 0.3141, 0.0595], ["Se", 0.1859, 0.9799, 0.9935], ["Se", 0.1859, 0.9808, 0.1244], ["W", 0.687, 0.6473, 0.06], ["Se", 0.3535, 0.3146, 0.9938], ["Se", 0.3516, 0.3132, 0.1246], ["W", 0.8518, 0.9794, 0.0586], ["Se", 0.5223, 0.649, 0.9952], ["Se", 0.5188, 0.6468, 0.1248], ["W", 0.6854, 0.1474, 0.0592], ["Se", 0.3529, 0.8143, 0.9934], ["Se", 0.3507, 0.8129, 0.1244], ["W", 0.8531, 0.4807, 0.0593], ["Se", 0.5185, 0.1477, 0.9943], ["Se", 0.5187, 0.1472, 0.1247], ["W", 0.0193, 0.8137, 0.0591], ["Se", 0.6861, 0.4808, 0.9942], ["Se", 0.6861, 0.4798, 0.125], ["W", 0.0185, 0.3129, 0.059], ["Se", 0.6847, 0.98, 0.9939], ["Se", 0.686, 0.9805, 0.124], ["O", 0.3397, 0.1392, 0.7782], ["O", 0.955, 0.1207, 0.4548], ["O", 0.0677, 0.3348, 0.7274], ["O", 0.3516, 0.8434, 0.6469], ["Nb", 0.4023, 0.0064, 0.7815], ["O", 0.3764, 0.9447, 0.8441], ["O", 0.5004, 0.4703, 0.5763], ["O", 0.7326, 0.6088, 0.5296], ["Nb", 0.348, 0.0973, 0.39], ["Nb", 0.6304, 0.8951, 0.7594], ["Nb", 0.126, 0.3, 0.5621], ["O", 0.9084, 0.93, 0.3842], ["Nb", 0.4038, 0.5387, 0.8202], ["Nb", 0.0355, 0.1221, 0.3876], ["O", 0.7658, 0.0958, 0.2486], ["O", 0.4239, 0.9357, 0.4909], ["O", 0.6397, 0.8015, 0.2439], ["O", 0.4101, 0.0941, 0.5741], ["O", 0.3178, 0.0868, 0.4615], ["O", 0.7652, 0.0414, 0.7068], ["O", 0.359, 0.9516, 0.3635], ["O", 0.4825, 0.9095, 0.7416], ["O", 0.2866, 0.3075, 0.8593], ["O", 0.842, 0.453, 0.5018], ["O", 0.7431, 0.445, 0.3545], ["Nb", 0.5676, 0.4466, 0.3556], ["O", 0.2168, 0.8572, 0.7436], ["O", 0.8989, 0.3834, 0.2906], ["O", 0.4385, 0.6498, 0.6591], ["O", 0.1332, 0.636, 0.6427], ["O", 0.4642, 0.5516, 0.4771], ["Nb", 0.7438, 0.2076, 0.8288], ["O", 0.4246, 0.1829, 0.6684], ["O", 0.1266, 0.6662, 0.3067], ["O", 0.394, 0.564, 0.8927], ["O", 0.0298, 0.572, 0.7751], ["Nb", 0.1788, 0.8147, 0.6682], ["O", 0.6372, 0.4429, 0.4378], ["Nb", 0.8312, 0.7509, 0.4042], ["O", 0.8988, 0.6591, 0.4499], ["Nb", 0.9358, 0.5749, 0.3168], ["Nb", 0.2929, 0.4654, 0.433], ["O", 0.9317, 0.7179, 0.3492], ["O", 0.7845, 0.9976, 0.5405], ["Nb", 0.892, 0.2167, 0.6917], ["Nb", 0.5819, 0.9244, 0.2688], ["Nb", 0.8571, 0.7839, 0.7065], ["O", 0.8497, 0.5805, 0.2544], ["Nb", 0.7838, 0.8316, 0.5394], ["O", 0.5657, 0.4964, 0.2861], ["O", 0.2046, 0.4609, 0.5989], ["O", 0.939, 0.3009, 0.844], ["O", 0.4267, 0.7926, 0.416], ["O", 0.718, 0.6214, 0.6651], ["Nb", 0.085, 0.0684, 0.6319], ["O", 0.9787, 0.8797, 0.7608], ["O", 0.6993, 0.7881, 0.7288], ["Nb", 0.6785, 0.4694, 0.7975], ["O", 0.1788, 0.0873, 0.3727], ["O", 0.9141, 0.9162, 0.6532], ["O", 0.5416, 0.1411, 0.4239], ["Nb", 0.0384, 0.4151, 0.7864], ["O", 0.7235, 0.0175, 0.8103], ["O", 0.3632, 0.4083, 0.7622], ["O", 0.0082, 0.1935, 0.642], ["O", 0.1879, 0.749, 0.4174], ["O", 0.1895, 0.163, 0.6945], ["O", 0.2613, 0.5582, 0.3726], ["Nb", 0.8225, 0.1396, 0.4908], ["O", 0.7591, 0.7981, 0.4685], ["O", 0.8328, 0.2904, 0.6384], ["O", 0.9431, 0.8193, 0.5508], ["O", 0.4184, 0.443, 0.3887], ["O", 0.585, 0.1475, 0.7872], ["O", 0.9643, 0.1678, 0.3308], ["O", 0.498, 0.9688, 0.2249], ["O", 0.4646, 0.253, 0.3508], ["O", 0.1616, 0.9462, 0.6306], ["O", 0.9106, 0.5459, 0.5867], ["O", 0.4209, 0.7873, 0.3075], ["Nb", 0.2759, 0.7204, 0.3544], ["O", 0.5642, 0.5112, 0.8327], ["O", 0.6454, 0.3472, 0.5973], ["O", 0.2155, 0.3459, 0.5003], ["Nb", 0.8161, 0.425, 0.4251], ["O", 0.6349, 0.0164, 0.3402], ["Nb", 0.304, 0.6652, 0.6182], ["O", 0.5028, 0.7145, 0.7972], ["Nb", 0.9177, 0.2408, 0.2731], ["O", 0.6763, 0.1891, 0.5258], ["O", 0.0582, 0.7764, 0.8492], ["O", 0.6787, 0.0012, 0.4499], ["Nb", 0.2746, 0.7486, 0.4798], ["O", 0.1228, 0.7318, 0.5189], ["O", 0.8401, 0.284, 0.7544], ["O", 0.9713, 0.5093, 0.3871], ["Nb", 0.7995, 0.3548, 0.5753], ["O", 0.0465, 0.0933, 0.5629], ["O", 0.4513, 0.4077, 0.6656], ["Nb", 0.9341, 0.6549, 0.5266], ["O", 0.1576, 0.304, 0.4041], ["Nb", 0.3632, 0.2665, 0.7253], ["O", 0.8218, 0.2682, 0.435], ["O", 0.6403, 0.7382, 0.5846], ["O", 0.216, 0.4959, 0.8112], ["O", 0.2313, 0.57, 0.4712], ["O", 0.9888, 0.7259, 0.6882], ["O", 0.0616, 0.2972, 0.2262], ["Nb", 0.4407, 0.2723, 0.6057], ["O", 0.67, 0.6497, 0.3726], ["Nb", 0.4763, 0.1154, 0.508], ["O", 0.2634, 0.2425, 0.5964], ["O", 0.5739, 0.3658, 0.7457], ["O", 0.8249, 0.6314, 0.771], ["O", 0.349, 0.7211, 0.5518], ["Nb", 0.5672, 0.482, 0.5008], ["O", 0.7419, 0.3771, 0.8393], ["Nb", 0.5566, 0.5869, 0.6369], ["Nb", 0.5464, 0.9806, 0.4033], ["O", 0.9455, 0.2835, 0.5416], ["O", 0.4813, 0.2936, 0.5169], ["Nb", 0.0327, 0.7455, 0.7838], ["O", 0.6503, 0.1224, 0.8904], ["H", 0.6765, 0.8029, 0.2096], ["H", 0.1055, 0.3707, 0.2009], ["H", 0.7853, 0.5131, 0.2309], ["H", 0.5886, 0.5825, 0.2707], ["H", 0.2974, 0.2409, 0.8394], ["H", 0.3612, 0.4879, 0.9162], ["H", 0.1906, 0.2687, 0.8647], ["H", 0.558, 0.0469, 0.891]]}, "definitions": "The barrier for holes is the channel's valence edge less the insulator's, and that for electrons is the insulator's conduction edge less the channel's. By our own rule, the glass's valence edge passes over one filled level for every 20 anions, which in oxides usually puts it 0.2 to 0.7 eV under the highest, and with nitrogen can put it further. Its conduction edge passes over up to as many empty levels that are spread over fewer than ten atoms.", "run_times": ["r²SCAN and HSE06 on the channel in our DFT code, 2 runs (3 to 12 atoms): 24 to 45 s each on 16 vCPUs (AMD EPYC, Intel Xeon).", "melt, quench and vibrations of the glass with PET-MAD, 6 runs (98 atoms): 1,696 to 1,790 s each on 4 vCPUs (Intel Xeon).", "r²SCAN relaxation of the glass in our DFT code, 6 runs (98 atoms): 217 to 749 s each on 16 vCPUs (AMD EPYC, Intel Xeon).", "levels of the glass in our DFT code, once with HSE06 and twice with dielectric-dependent PBE0, 6 runs (98 atoms): 242 to 459 s each on 16 vCPUs (AMD EPYC).", "melt and quench of the film with PET-MAD, 16 runs (131 atoms): 1,383 to 2,954 s each on 4 vCPUs (AMD EPYC, Intel Xeon).", "relaxation of the sheet on the film with PET-MAD and D3, 16 runs (167 atoms): 386 to 960 s each on 4 vCPUs (AMD EPYC, Intel Xeon).", "r²SCAN+rVV10 relaxation of the stack in our DFT code, 16 runs (167 atoms): 91 to 175 s each on 16 vCPUs (AMD EPYC, Intel Xeon)."]}